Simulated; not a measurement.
{"formula": "Pb2(CO3)Br2", "space_group": "P4/mbm", "property": "large polarons", "method": {"name": "r²SCAN, by Fröhlich's model and Feynman's solution of it, from the band masses, the Born charges and the vibrations at Γ", "program": "dft", "known_error": "In our tests on six simple semiconductors and halides, the electrons' coupling lay within 20% of the value that follows from measurements in five (listed by Devreese, arXiv:cond-mat/0004497) and was half of it in CuCl (whose measured phonon we took from memory), and holes, edges of d or f bands and compounds of Pb, Bi or Po weren't tested."}, "notes": ["Spin–orbit coupling is left out. Where an edge is made of the levels of Pb or Br, other than s levels, it can change that carrier's mass severalfold, and the other values change with the mass.", "Masses are in electron masses, at the polar phonons' energy from each band edge, and α is the Fröhlich coupling. The model leaves out short-range forces, which can trap a carrier whatever its α.", "The remaining notes are on the crystal's structure and ground state.", "The gap in r²SCAN is typically 20 to 30% too narrow, by our tests.", "With spin–orbit coupling a gap in r²SCAN is usually too narrow, so it needn't be nearer the real one than the gap without."], "caution": "Some of these results are doubtful; see the notes after them.", "structure": {"cell": {"a": 8.369, "c": 9.151}, "sites": [["Pb", "8k", 0.162, 0.662, 0.2498], ["C", "4g", 0.3243, 0.8243, 0], ["O", "4g", 0.2139, 0.7139, 0], ["O", "8k", 0.3735, 0.8735, 0.1243], ["Br", "4e", 0, 0, 0.2314], ["Br", "4h", 0.3485, 0.8485, 0.5]], "relaxed_in": "r²SCAN", "starting_structure": "a measured one from the Crystallography Open Database"}, "values": {"electron_frohlich_coupling": 3.52, "electron_polaron_binding_meV": 86, "electron_polaron_mass_m_e": 1.1, "hole_frohlich_coupling": 5.67, "hole_polaron_binding_meV": null, "hole_polaron_mass_m_e": null, "mean_longitudinal_polar_phonon_meV": 23}, "ground_state": {"method": "r²SCAN", "program": "dft", "energy_above_hull_meV_per_atom": 0, "magnetic_order": "none"}, "notes_on_the_results": {"notes": ["ε∞ is 4.84 and ε₀ is too large to be sure of, and 1/ε∞ − 1/ε₀, as a mean over directions, is 0.193. The longitudinal polar modes that screen most lie between 14 and 40 meV.", "Electrons, at Γ: the conductivity mass is 0.52, and α uses ⟨√m⟩² = 0.52. Summed over the polar modes, α is 3.52, and with a mean phonon of 23 meV the length √(ħ/2mω) is 17.7 Å. The polaron is bound by 86.4 meV, and its mass is 1.1. Another valley at Z, 0.14 eV further from the gap, is left out.", "Holes, at Γ: the conductivity mass is 0.92, and α uses ⟨√m⟩² = 1.3. Summed over the polar modes, α is 5.67, and with a mean phonon of 23 meV the length √(ħ/2mω) is 11.2 Å. The polaron is bound by 144 meV, and its mass is 45. With the band's anisotropy, the coupling is taken to add to the polaron's mass as α = 8.61 would in a round band. By direction and band, the masses run from about 0.33 to 4.0 or more, so one mass stands for them only roughly. The polaron's binding and mass count as no value, since so strongly coupled a carrier may well trap itself and hop, which a large polaron's model doesn't describe. Another valley at Z, 0.07 eV further from the gap, is left out.", "The lowest vibration at Γ, at 15 cm⁻¹, is too near zero to tell whether the crystal would distort."]}, "run_times": {"this_property": ["r²SCAN DFPT Γ-point phonons, permittivity and Born charges with their ground state (32 atoms, 3×3×3 k-mesh, further k-points of its own for the field's response): 2.3 min on 16 vCPUs (AMD EPYC).", "r²SCAN single point with band energies, 4 runs (32 atoms, 3×3×3 k-mesh): from 6 s (bands at 9 k-points) to 17 s (bands at 49 k-points) on 16 vCPUs, summing to 43 s.", "r²SCAN single point with band energies, 3 runs (32 atoms, 3×3×3 k-mesh, bands at 5 k-points): 30 to 32 s each on 4 vCPUs (Intel Xeon), summing to 92 s.", "Together these used 55 vCPU-minutes."]}}